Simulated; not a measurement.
{"property": "XPS core-level shifts at a defect", "host": "germanium", "formula": "Ge", "space_group": "Fd-3m", "defect": "In on a site of Ge next to In on a site of Ge", "symbol": "In_Ge–In_Ge(0)", "charge": 0, "series": ["Core-level shifts of the host's atoms around a guest on a site of Ge next to In on a site of Ge in germanium"], "method": "Every value is calculated by DFT, and not measured, in the plane-wave PAW program VASP 6.6.1. The cell has 216 sites, on the measured lattice (at 298 K, doi:10.1107/S0021889875010965), with one mean-value k-point, a cutoff of 410 eV, a finer grid for the density than usual and the PAW files Ge_GW and In_d. The Ge that gets a hole has Ge_d_GW instead, whose d shell is in the valence, both with the hole and without, but not in the relaxation or the table of atoms. The start is the lowest state of this charge in an earlier search of many sites, shapes and spins, in r²SCAN and HSE06. Its relaxation is in the meta-GGA r²SCAN, as a closed shell. That state's bonds, charges and core levels are used to choose at most three atoms, within 5.5 Å of the defect. On that structure, r²SCAN, the screened hybrid HSE06 and the GGA PBEsol give each one's binding energy as the difference of two total energies (ΔSCF), without and with a whole core hole. Its electron leaves the cell, the valence electrons relax, and the atoms and the other core electrons are held. The hole has no spin, and there is no spin–orbit coupling. Such an energy holds a constant of the PAW file, so only its shift is given, from a reference in the same supercell. Our own code aligns each cell with the perfect one by its far atoms' core levels, and takes out the potential of a charged defect's images, as Kumagai and Oba's point charges (Phys. Rev. B 89, 195205) in the crystal's calculated static permittivity. Bader charges are from critic2, with the smooth valence density summed in the whole density's basins, so they can differ from all-electron ones. The warm-ups start from neutral atoms' density, which in a charged cell draws a harmless warning from VASP's mixer (BRMIX).", "definitions": "A positive shift is to a higher binding energy. It's that between two peaks of one sample, with one Fermi level, in the limit of few defects. A defect that moves the Fermi level also moves all the peaks together, which isn't counted. A charged defect's own potential is counted, with no screening by free carriers or by a nearby defect of the other sign. The initial-state part is from the Kohn–Sham core level in the ground state, and the screening part is the rest, which is negative where the electrons screen the hole better than at the reference. The final state is the one that an SCF with a closed shell reached, and there are no satellites, widths or intensities. Few atoms lie beside a dilute defect, so a shift doesn't show that its peak could be seen. A small v is a vacancy.", "lab_check": "This method missed its lab check, whose mark was a mean miss of 25%. On 36 shifts of a host's atom with one or two known bonds changed, r²SCAN's mean miss was 0.63 eV, or 56% of the measured shifts' mean size (59% in HSE06 and 52% in PBEsol). Of the 34 that were measured at 0.3 eV or more, it gave 33 the right sign and 1 almost no shift, but it gave the smaller shift of Si–H in silicon the wrong sign. All are lines of O, C, Si, Ge or As, so no metal's line was checked, and none was measured at a lone defect in a bulk crystal. They are of the same bond at a surface, at an interface or in a film, where its strain, screening and charge differ. Our shift was too large in 13 of the 14 where our defect was charged (mostly O–H), and too small in 15 of the 22 where it was neutral. On 6 shifts between two forms of a guest, mostly in heavily doped or implanted samples, r²SCAN's mean miss was 2.55 eV (89%), with every sign right. Most of that miss is from two shifts in SiO₂ between forms of opposite charge, which it made about 2.5 times too large.", "known_error": "In our tests in r²SCAN, a cell about twice as large moved 35 shifts at 16 charged defects by a mean 0.02 eV (1.5% of their mean size) and at most 0.08, and 12 shifts at 6 neutral ones by a mean 0.04 eV (6%) and at most 0.15, at a deep defect in silicon. A cutoff of 600 eV with harder PAW files for the light elements moved 20 shifts by a mean 0.01 eV (0.7%). Like atoms' core levels in the perfect cells differ by up to 0.04 eV, and mostly by under 0.01, so a shift of under 0.1 eV means little. Searching 61 defects again, with three times the random moves, found a lower state at 7 of their 183 stable charges (4%).", "notes": ["With one k-point, atoms that should be alike beside a deep defect in silicon can differ in their places and shifts, and the most shifted of them is the one given. This host's narrow gap probably gives it the same error."], "lines": [{"line": "In 3d", "atom": "In1", "which": "the defect's own In", "neighbours_in_r²SCAN": "3 Ge at 2.54 to 2.55 Å and 1 In at 2.86 Å", "Bader_charge_in_r²SCAN_e": 0.31, "against": "the line of In_Ge(-1) in the same crystal", "no_value": {"r²SCAN": "With the core hole, the far atoms feel about half of the usual charge or less, by a rough test of ours. So unless a filled defect level is only polarised, the valence band may have given the defect much of an electron, leaving a hole spread over the cell, whose energy this cell can't give."}}, {"line": "Ge 2p", "atom": "Ge4", "which": "the Ge whose bonds the defect changes most, or one of several such, which is on or near a site of its own, 2.5 Å from the nearest part of the defect", "neighbours_in_r²SCAN": "3 Ge at 2.43 to 2.46 Å and 1 In at 2.54 Å", "Bader_charge_in_r²SCAN_e": -0.14, "against": "the line of Ge in the perfect crystal", "shift_eV": {"r²SCAN": -0.35, "HSE06": -0.34, "PBEsol": -0.33}, "agreement_between_methods": "The three methods agree on the sign. They span 0.02 eV, or 6% of their mean size.", "parts_in_r²SCAN_eV": {"initial_state": -0.28, "screening": -0.07}, "alignment_and_images_included_in_r²SCAN_eV": 0.04, "reference_sites_in_r²SCAN": [{"neighbours": "4 Ge at 2.45 Å", "Bader_charge_e": 0.0}]}], "structure_in_r²SCAN": {"shape": "One In lies on a 4-fold site of Ge, with 3 Ge at 2.54 to 2.55 Å and 1 In at 2.86 Å. One In lies on a 4-fold site of Ge, with 3 Ge at 2.54 to 2.55 Å and 1 In at 2.86 Å. Those two atoms are 2.86 Å apart.", "largest_force_eV_per_Å": 0.03, "triplet_above_the_closed_shell_at_this_structure_and_k_point_eV": 0.31, "nearest_and_most_shifted_atoms": {"columns": "atom, x, y and z (Å from the defect's middle), Bader charge (e), and initial-state shift (eV; Ge 2p and In 3d) from its own site in the perfect crystal, or for one of the defect's own atoms from its reference. The initial-state shifts of Ge are rough here, with the d shell frozen, which has moved them by up to 0.6 eV, or more than their size", "rows": ["In1 0.829 0.830 0.815 +0.31 +0.64", "In2 -0.829 -0.830 -0.814 +0.31 +0.64", "Ge3 -2.188 -2.189 0.844 -0.14 -0.36", "Ge4 2.189 2.189 -0.843 -0.14 -0.36", "Ge5 0.862 -2.170 -2.165 -0.13 -0.30", "Ge6 -0.861 2.171 2.166 -0.13 -0.30", "Ge7 -2.169 0.862 -2.165 -0.13 -0.29", "Ge8 2.170 -0.861 2.165 -0.13 -0.29", "Ge9 -3.535 -0.677 -3.533 +0.00 +0.07", "Ge10 -0.676 -3.536 -3.534 +0.00 +0.07", "Ge11 3.535 0.677 3.534 +0.00 +0.07", "Ge12 0.677 3.536 3.535 +0.00 +0.07", "Ge13 -3.553 -3.554 -0.672 +0.01 +0.00", "Ge14 3.555 3.555 0.673 +0.01 +0.00", "Ge15 0.716 3.587 -2.172 +0.01 -0.08", "Ge16 3.587 0.716 -2.172 +0.01 -0.08"]}, "references": {"In_Ge(-1)": "One In lies on a 4-fold site of Ge, with 4 Ge at 2.55 to 2.56 Å."}, "primitive_cell_Å": ["0.0000 2.8289 -2.8289", "-2.8285 -2.8288 0.0000", "0.0000 2.8289 2.8289"], "supercell_matrix": [[3, 6, 3], [3, 0, 3], [3, 0, -3]], "nearest_image_Å": 17}, "run_times": ["r²SCAN relaxation in VASP, with core levels and a triplet's single point, 2 runs (216 atoms): 946 to 2,309 s each on 16 vCPUs (AMD EPYC).", "r²SCAN relaxation of the perfect cell in VASP, with core levels (216 atoms): 403 s on 16 vCPUs (AMD EPYC).", "r²SCAN single point in VASP, and its Bader charges in critic2, 3 runs (216 atoms): 897 to 1,464 s each on 16 vCPUs (AMD EPYC, Intel Xeon).", "r²SCAN single points without a core hole and with each, in VASP, from a semilocal warm-up, 4 runs (216 atoms): 1,184 to 2,859 s each on 16 vCPUs (AMD EPYC, Intel Xeon).", "HSE06 single point without a core hole, in VASP, from a semilocal warm-up, 3 runs (216 atoms): 1,335 to 2,642 s each on 16 vCPUs (AMD EPYC, Intel Xeon).", "HSE06 single point with a core hole, in VASP, from a semilocal warm-up, 2 runs (216 atoms): 1,995 to 2,225 s each on 16 vCPUs (AMD EPYC).", "PBEsol single points without a core hole and with each, in VASP, from a semilocal warm-up, 2 runs (216 atoms): 379 to 1,108 s each on 16 vCPUs (AMD EPYC).", "PBEsol single point without a core hole, in VASP, from a semilocal warm-up (216 atoms): 180 s on 16 vCPUs (AMD EPYC)."]}